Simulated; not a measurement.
{"title": "A matched pair for the selective deposition of W: W(CO)₆, with aniline as the inhibitor, on W(110) and on Si₃N₄", "precursor": "W(CO)₆ [hexacarbonyltungsten]", "inhibitor": "aniline", "co-reactant": "H₂ [hydrogen]", "series": ["Selective deposition: each precursor, after aniline, on two surfaces. The first is bare W(110), and the second is amorphous Si₃N₄ with 4.3 NH₂ and 4.3 NH per nm²"], "method": "Plane-wave PAW DFT, on periodic slabs. Learned potentials quenched any glass and proposed the poses and paths, and r²SCAN+rVV10 refined the lowest, so it gives the structures, bond lengths and charges. The other functionals' energies are single points on those structures, with hybrids only where the slab has a gap. A lower pose or path may exist, and only a few sorts of first reaction were searched. On a layer those were up to three sorts at what is left of the surface, and one attack on the inhibitor.", "known_errors": "Such calculations failed our test of whether they predict a measured selectivity. A kinetic rule, which we fixed beforehand, turned their energies into a call of growth on one surface, on the other, or with no selectivity. It was right for 22 of 50 published cases (44%), where always saying “no selectivity” is right for 25. Of the 25 selective cases it got 6 and had 3 backwards, and it called 9 of the other 25 selective. Where all the functionals agreed it was right for 19 of 38. On 24 further cases it got 11, as does that same guess. This tests the slabs, the energies and that rule together, and says nothing of any one energy's accuracy. The simpler comparisons of rates that are given here weren't tested themselves, and neither they nor the methods' agreement should be read as a forecast of whether or where a film grows. Each surface is one small, ideal patch, which is taken to stay as it is. A rate is that of the most reactive site that was found, however scarce, so a face with few such sites can seem as reactive as one with many. Steps, grain boundaries, dirt, later reactions, the precursor's decomposition in the gas and the growth of nuclei are left out, so a ratio of first steps' rates isn't a film's selectivity. This method's transition states missed our check against measurements: r²SCAN+rVV10 put 18 of 19, mostly of small molecules on silicon and metals, lower against the gas than experiments do, and was off by 0.38 eV on average (76% of their mean size, or 3.7 decades in a rate at 250 °C), and rev-vdW-DF2 by 0.30 eV (59%). A second check judged r²SCAN+rVV10's mean errors by pass marks that we fixed beforehand. Its measurements are mostly of small molecules, and its desorptions mostly of weakly bound ones, near 200 K. The 55 free-energy barriers to desorption from metals were 22% off, mostly too high, which passes, but is no better than guessing one value for all (rev-vdW-DF2 was 30% off, mostly too low, and misses). Without Au and Ag r²SCAN+rVV10's error is 32%, which would miss. The 31 on bare oxides and graphite were 18% off, which passes (rev-vdW-DF2 was 29% off, and misses). The 20 prefactors of desorption were 1.5 decades off, mostly too high, which only just passes, but is no better than guessing one value for all. The 16 free-energy barriers to a first reaction on metals were 26% off, mostly too low, which misses (rev-vdW-DF2 was 26% off, mostly too low, and misses). The 14 free-energy barriers to a layer's decomposition on metals were 51% off, mostly too high, which misses, and is no better than guessing one value for all (rev-vdW-DF2 was 50% off, and misses). The worst was four times too high, in a perfect layer that left its fragments no free site, and 3 more layers gave no value. The 10 chances that a precursor reacts at a collision were 4.2 decades off, too high in 8, which misses, and is no better than guessing one value for all (rev-vdW-DF2 was 4.0 decades off, too high in 8, and misses). About half of those references are our estimates from the dose that saturates a face, whereas the calculation is for its best site. The 12 chances that H₂ or CH₄ reacts at a collision with a metal were 1.6 decades off, too high in 12, which passes (rev-vdW-DF2 was 1.0 decades off, too high in 10, and passes). The 43 full layers' densities were 27% off, which misses. On metals the outcome was right for 42 of 43 molecules that react on heating, and 18 of 27 that leave whole, which misses. Another 5 of its slowest cases hadn't ended. No rate was checked for a precursor of Mo, Ru or Hf, on a native oxide, or for any precursor on a layer. The Si₃N₄ slab isn't in its lowest form. The values here count from the slab as it was prepared, unless they say otherwise.", "definitions": "Energies are electronic ones, in eV, with no zero-point term. A binding energy, a top and a reaction energy count from the surface and the molecule apart, and are negative where they lie lower. A reaction's top is its highest saddle, or what stands in for one, and its products may lie higher still. Its barrier is that top above the whole molecule's bound state, as it's given. No barrier was searched between that state and the gas or a path's start, so the desorption barrier is taken as the binding's size. A reaction's values are those of the site where its path was followed, and its product may lie lower at another. A table of the fastest reaction's rates takes each method's own fastest at each temperature. But on a layer each reaction's way in from the gas was followed too, and gives the top where it's the harder step. A layer's loss counts from the intact layer, with any co-reactant apart. It's that of one of the better-held molecules, so a weaker one may go sooner, and the last ones later. A method that has no value for it is given r²SCAN+rVV10's in the fates. Those and the uptakes are a freshly dosed layer's, before any co-reactant. A star marks what is bound to the surface, and ·H a molecule or ligand that has taken up a hydrogen.", "rates": {"about": "Rates are by transition-state theory, from each named method's energies on r²SCAN+rVV10's structures, with a value for each temperature. The spread is the range of the methods' logarithms. rev-vdW-DF2 and optB88-vdW are close kin, so their agreement shows little. Gases are ideal, with their translation, rigid rotation, symmetry number and spin. Calculated vibrations are r²SCAN+rVV10's harmonic ones, of the whole molecule and of the surface's light atoms that it engages. A small imaginary one counts as real, and any under 50 cm⁻¹ is raised to that. Estimated vibrations come from a rule of ours, which turns a gas's rigid motions into soft vibrations and is fitted to calculated ones, so their prefactors are only typical ones. On 919 calculated states, most of them outside that fit, it misses the free energy's thermal part by 12% on average (about 13-fold in a rate at 280 °C), and by far more with bulky ligands, so it's shifted to match a like calculated state where there is one. For a bulky precursor that is bonded or reacting on an insulator's layer, that shift instead comes from fits of ours to how tightly its structure is held, made on about 4,000 calculated states. With each face left out in turn, they miss those states' thermal part by 5% on average (about threefold in a rate at 250 °C). They're less sure in the most crowded states, and at a top that is no saddle. On a conductor's layer the same fits are used, and are less sure, since they were made on insulators. They're corrected there by half of their mean miss on the clean face, for that precursor or else for others. Every site is taken to cover 0.2 nm², to match the calculated one, to ignore its neighbours and to trap each molecule that strikes it while it's empty. Desorption follows from that by detailed balance. “At once” marks a constant over kT/h, about 10¹³ s⁻¹, where this theory fails and no spread is given. A reaction's rate is how fast an unreacted site is converted for good, if that were its only reaction. A product can fall back until its by-product leaves, or until a further step uses it up, which is assumed to take a second. Only the time that a site spends unreacted is counted, so a rate can exceed that step's. A layer's group that leaves as a molecule counts as lost only once it's in the gas. An H atom that splits off an arriving molecule on a metal is assumed not to return. The rate includes the wait for a molecule, so it can't exceed the collisions, and methods that all reach that limit may still differ on the barrier. Tunnelling, other conformers and a weakly bound molecule's free gliding are left out, so the spread isn't the whole error. These are single steps on an ideal face, and not rates of growth.", "celsius": [150, 250, 350], "pressures_Pa": {"precursor": 10, "inhibitor": 100, "co-reactant": 100}}, "surfaces": {"W(110)": {"is": "bare W(110)", "work_function_eV": {"r²SCAN+rVV10": 4.99}}, "Si₃N₄": {"is": "amorphous Si₃N₄ with 4.3 NH₂ and 4.3 NH per nm²", "note": "This is one patch of 1.2 nm² of one glass, whose sites differ from each other and from other patches'. Its top has tetrahedra that share an edge, which may be unusually reactive.", "slab's_band_edges_from_the_vacuum_eV": {"r²SCAN+rVV10": {"highest_filled": -4.53, "lowest_empty": -0.76}, "HSE06-D3(BJ)": {"highest_filled": -5.15, "lowest_empty": -0.75}}}}, "precursor_on_the_clean_surfaces": {"W(110)": {"cell": "1.13 nm², 64 atoms before the gas, 3×3 k-points and 540 eV", "doubts": ["Some of these results are doubtful; see the notes after them."], "whole_molecule": {"held_by": "9 bonds between its C and the face's W, 4 bonds between its W and the face's W and 5 bonds between its O and the face's W", "shortest_distances_Å": {"its C to the face's W": 2.02, "its W to the face's W": 2.71, "its O to the face's W": 2.1}, "its_most_stretched_bond": "W–C, by 26%", "bader_charge_of_the_bound_molecule_e": -3.45, "binding_energy_eV": {"r²SCAN+rVV10": -5.54, "rev-vdW-DF2": -4.77, "optB88-vdW": -4.42, "spread": "1.12 eV (20%)"}, "vibrations": "calculated", "desorption": {"log10_prefactor_per_second_at_250_C": 19.9, "log10_rate_constant_per_second": {"r²SCAN+rVV10": [-46.7, -33.9, -25.3], "rev-vdW-DF2": [-37.5, -26.5, -19.1], "optB88-vdW": [-33.3, -23.1, -16.2], "spread": [13.4, 10.8, 9.1]}}}, "fastest_reaction_by_r²SCAN+rVV10_at_250_C": {"equation": "W(CO)₆ → W(CO)₅* + CO*", "doubts": ["Some of these results are doubtful; see the notes after them."], "sort": "scission of its W–CO bond", "lengths_at_its_top_Å": {"W–C, parting": 2.61}, "bader_charge_of_the_gas's_atoms_at_its_end_e": -3.91, "vibrations": "calculated", "log10_prefactor_per_second_at_250_C": 12.1, "notes_on_the_results": {"doubts": ["Another proposed path, which might be lower, came to nothing in DFT.", "Its reaction energy is that of a lower form of the product, to which no way was calculated."]}}, "notes_on_the_results": {"doubts": ["The bound molecule has a bond far longer than in the gas (W–C, by 26%), so it's only loosely called whole."]}}, "Si₃N₄": {"cell": "1.16 nm², 105 atoms before the gas, 1×1 k-points and 540 eV", "whole_molecule": {"held_by": "no bond or hydrogen bond, going by distances", "shortest_distances_Å": {"its O to the face's H": 2.4}, "bader_charge_of_the_bound_molecule_e": -0.04, "binding_energy_eV": {"r²SCAN+rVV10": -0.58, "rev-vdW-DF2": -0.46, "optB88-vdW": -0.68, "HSE06-D3(BJ)": -0.72, "ωB97M-V": -0.63, "spread": "0.26 eV (45%)"}, "vibrations": "calculated", "desorption": {"log10_prefactor_per_second_at_250_C": 16.9, "log10_rate_constant_per_second": {"r²SCAN+rVV10": [11.3, 12.4, 13.1], "rev-vdW-DF2": [12.6, "at once", "at once"], "optB88-vdW": [10.0, 11.4, 12.2], "HSE06-D3(BJ)": [9.6, 11.0, 11.9], "ωB97M-V": [10.6, 11.9, 12.6], "spread": [3.0, null, null]}}}, "fastest_reaction_by_r²SCAN+rVV10_at_250_C": {"equation": "W(CO)₆ → W(CO)₅* + CO", "sort": "loss of its CO to the gas", "lengths_at_its_top_Å": {"W–C, parting": 2.59, "W–N, forming": 2.79}, "reaction_energy_with_the_by_product_in_the_gas_eV": {"r²SCAN+rVV10": 0.05, "rev-vdW-DF2": 0.12, "optB88-vdW": -0.07, "HSE06-D3(BJ)": -0.14, "ωB97M-V": -0.13, "spread": "0.26 eV"}, "desorption_barrier_of_the_by_product_eV": {"r²SCAN+rVV10": 0.32, "rev-vdW-DF2": 0.3, "optB88-vdW": 0.38, "HSE06-D3(BJ)": 0.36, "ωB97M-V": 0.33, "spread": "0.08 eV (25%)"}, "vibrations": "calculated and estimated", "log10_prefactor_per_second_at_250_C": 12.3}, "other_reactions": [{"equation": "W(CO)₆ → WC₆O₆*, with new covalent bonds", "r²SCAN+rVV10": {"reaction_energy_eV": -1.1}}]}}, "inhibitor_on_the_clean_surfaces": {"W(110)": {"cell": "1.13 nm², 64 atoms before the gas, 3×3 k-points and 510 eV", "whole_molecule": {"held_by": "10 bonds between its C and the face's W and 1 bond between its N and the face's W", "shortest_distances_Å": {"its C to the face's W": 2.19, "its N to the face's W": 2.28}, "its_most_stretched_bond": "C–C, by 6%", "bader_charge_of_the_bound_molecule_e": -1.12, "binding_energy_eV": {"r²SCAN+rVV10": -3.68, "rev-vdW-DF2": -3.2, "optB88-vdW": -2.91, "spread": "0.77 eV (21%)"}, "vibrations": "calculated", "desorption": {"log10_prefactor_per_second_at_250_C": 19.5, "log10_rate_constant_per_second": {"r²SCAN+rVV10": [-24.6, -16.1, -10.4], "rev-vdW-DF2": [-18.8, -11.5, -6.5], "optB88-vdW": [-15.3, -8.7, -4.2], "spread": [9.3, 7.4, 6.2]}}}, "fastest_reaction_by_r²SCAN+rVV10_at_250_C": {"equation": "aniline → NHPh* + H*, by N–H scission", "doubts": ["Some of these results are doubtful; see the notes after them."], "sort": "scission of its N–H bond", "lengths_at_its_top_Å": {"N–H, parting": 1.38}, "bader_charge_of_the_gas's_atoms_at_its_end_e": -1.82, "vibrations": "calculated", "log10_prefactor_per_second_at_250_C": 13.5, "notes_on_the_results": {"doubts": ["By r²SCAN+rVV10 at 250 °C its H could return within a second, so its rate holds only if that H is carried off.", "Its reaction energy is that of a lower form of the product, to which no way was calculated."]}}, "other_reactions": [{"equation": "aniline → C₆H₆N* + H*, by C–H scission"}]}, "Si₃N₄": {"cell": "1.16 nm², 105 atoms before the gas, 1×1 k-points and 510 eV", "whole_molecule": {"held_by": "1 hydrogen bond between its H and the face's N", "shortest_distances_Å": {"its H to the face's N": 2.11}, "bader_charge_of_the_bound_molecule_e": -0.02, "binding_energy_eV": {"r²SCAN+rVV10": -0.89, "rev-vdW-DF2": -0.82, "optB88-vdW": -0.97, "HSE06-D3(BJ)": -0.98, "ωB97M-V": -0.91, "spread": "0.16 eV (18%)"}, "vibrations": "calculated", "desorption": {"log10_prefactor_per_second_at_250_C": 17.1, "log10_rate_constant_per_second": {"r²SCAN+rVV10": [7.8, 9.6, 10.8], "rev-vdW-DF2": [8.7, 10.3, 11.4], "optB88-vdW": [6.8, 8.8, 10.1], "HSE06-D3(BJ)": [6.8, 8.8, 10.1], "ωB97M-V": [7.6, 9.4, 10.7], "spread": [1.9, 1.5, 1.3]}}}, "fastest_reaction_by_r²SCAN+rVV10_at_250_C": {"equation": "aniline → NHPh* + H*, by N–H scission, opening one of the face's Si–N bonds", "sort": "scission of its N–H bond", "lengths_at_its_top_Å": {"N–H, parting": 1.36, "N–Si, parting": 1.89, "H–N, forming": 1.26, "N–Si, forming": 2.05}, "bader_charge_of_the_gas's_atoms_at_its_end_e": -0.46, "vibrations": "calculated", "log10_prefactor_per_second_at_250_C": 11.9}, "other_reactions": [{"equation": "NH₂* + aniline → NHPh* + NH₃", "r²SCAN+rVV10": {"reaction_energy_with_the_by_product_in_the_gas_eV": -0.27}}]}}, "inhibitor_layers": {"W(110)": {"form": "a layer of C₆H₆N from aniline, held by N–W and C–W bonds (aniline → C₆H₆N* + ½ H₂)", "molecules_in_the_cell": 4, "molecules_per_nm2": 2.7, "height_Å": 3.5, "bonds_to_the_face": {"N–W": {"for_each_molecule": 2.0, "mean_Å": 2.21}, "C–W": {"for_each_molecule": 6.0, "mean_Å": 2.4}}, "share_of_the_face_hidden_from_above": 0.9, "widest_opening_from_above_Å": 1.9, "widest_opening_with_one_missing_Å": 4.2, "energy_of_adding_the_first_eV": {"r²SCAN+rVV10": -3.16, "rev-vdW-DF2": -2.84, "optB88-vdW": -2.62, "spread": "0.54 eV (17%)"}, "loss_by_H₂": {"equation": "C₆H₆N* + H₂ → aniline + H*", "doubts": ["Some of these results are doubtful; see the notes after them."], "note": "In r²SCAN+rVV10 its top is crossed far faster than this, and the rate is set by the escape of what leaves.", "reaction_energy_with_the_by_product_in_the_gas_eV": {"rev-vdW-DF2": 1.9, "optB88-vdW": 1.74}, "vibrations": "calculated", "notes_on_the_results": {"doubts": ["Its path passes through a minimum at -1.43 eV in r²SCAN+rVV10, and its rate includes the wait there, with another state's vibrations standing in for that minimum's.", "The layer is crowded, in that its weakest molecule gains 1.6 eV less than a lone one in r²SCAN+rVV10. Any one molecule's loss can relieve that, so a fast loss may only thin the layer."]}}}, "Si₃N₄": {"no_layer": "No layer was built, since by r²SCAN+rVV10 the whole molecule leaves within a second even at 100 °C, and no reaction that was found would leave a lasting product within an hour at 1 kPa and up to 400 °C."}}, "precursor_on_a_layer_with_one_molecule_missing": {"W(110)": {"cell": "1.48 nm², with 123 atoms in the slab and its layer, 2×2 k-points and a cutoff of 540 eV", "not_searched": ["No attack on the inhibitor was searched, since none of the usual sorts suits it and this precursor."], "whole_molecule": {"held_by": "bonding of its O to the face's W", "shortest_distances_Å": {"its O to the face's W": 2.24}, "height_of_its_W_above_the_undisturbed_layer's_highest_heavy_atom_Å": 2.9, "bader_charge_of_the_bound_molecule_e": -0.3, "binding_energy_eV": {"r²SCAN+rVV10": -0.63, "rev-vdW-DF2": -0.49, "optB88-vdW": -0.68, "spread": "0.19 eV (30%)"}, "vibrations": "estimated", "desorption": {"log10_prefactor_per_second_at_250_C": 17.1, "log10_rate_constant_per_second": {"r²SCAN+rVV10": [9.9, 11.3, 12.2], "rev-vdW-DF2": [11.6, 12.7, "at once"], "optB88-vdW": [9.2, 10.8, 11.8], "spread": [2.4, 1.9, null]}}}}}, "run_times": {"about": "Measured hours of all the calculations that this pair draws on, most of which other records share. A card is a GPU.", "programs": ["dft", "dft", "PET-MAD-S 1.6.0", "simple-dftd3 1.7"], "r²SCAN+rVV10": {"core_hours": 1458.6}, "rev-vdW-DF2": {"core_hours": 116.0}, "optB88-vdW": {"core_hours": 183.44}, "HSE06-D3(BJ)": {"core_hours": 14.78, "card_hours": 0.06}, "ωB97M-V": {"core_hours": 39.98, "card_hours": 0.09}, "searches, and other runs": {"core_hours": 380.38, "card_hours": 0.2}}}